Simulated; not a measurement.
{"formula": "Sc2Pd9Zn", "space_group": "P4/mmm", "property": "plasma frequency and Fermi velocity", "method": {"name": "r²SCAN", "program": "The DFT code and BoltzTraP2 26.3.1", "known_error": "In our tests on 28 metals, its plasma frequencies missed the measured ones by 13% in the median and were mostly too high, most of all in the magnets Fe and FeSn, at 1.7 and 2.6 times the measured."}, "notes": ["BoltzTraP2 interpolated the bands from 1800 irreducible k-points. The sums over the Fermi surface are at 300 K, without spin–orbit coupling. The plasma frequency is Drude's, unscreened. All electrons are taken to have one mean free path λ, which isn't calculated. Correlations that make electrons heavier are left out."], "structure": {"cell": {"a": 3.947, "c": 11.798}, "sites": [["Sc", "2g", 0, 0, 0.3277], ["Pd", "1c", 0.5, 0.5, 0], ["Pd", "2e", 0, 0.5, 0.5], ["Pd", "2h", 0.5, 0.5, 0.332], ["Pd", "4i", 0, 0.5, 0.1613], ["Zn", "1a", 0, 0, 0]], "relaxed_in": "r²SCAN", "starting_structure": "a calculated one from the Alexandria database"}, "values": {"plasma_frequency_eV": 4.0, "rms_fermi_velocity_1e5_m_per_s": 3.5, "resistivity_times_mean_free_path_1e-16_ohm_m2": 12.7, "lowest_plasma_frequency_eV": 2.89, "highest_plasma_frequency_eV": 4.45, "resistivity_times_mean_free_path_along_best_axis_1e-16_ohm_m2": 10.7, "resistivity_times_mean_free_path_along_worst_axis_1e-16_ohm_m2": 20.2}, "ground_state": {"method": "r²SCAN", "program": "dft", "energy_above_hull_meV_per_atom": 21, "magnetic_order": "none"}, "notes_on_the_results": {"notes": ["The plasma frequency is 4.45 eV in the ab plane and 2.89 along c, with a root mean square of 4.00. On their own k-mesh, these sums have 0.76 states per eV and atom at the Fermi level.", "The resistivity times λ is 10.7 × 10⁻¹⁶ Ω m² in the ab plane and 20.2 along c, with a harmonic mean of 12.7."]}, "run_times": {"this_property": ["r²SCAN single point with band energies (12 atoms, 256 k-points, bands at 56 k-points): 17 s on 4 vCPUs (AMD EPYC).", "r²SCAN single point with band energies, 10 runs (12 atoms, 256 k-points): from 14 s (bands at 126 k-points) to 26 s (bands at 702 k-points) on 16 vCPUs, summing to 3.4 min.", "BoltzTraP2, band interpolation and Boltzmann transport, 5 runs (12 atoms, 9 bands): from 5 s (56 irreducible k-points) to 26 s (1,800 irreducible k-points) on 4 vCPUs (Intel Xeon), summing to 52 s.", "Together these used 59 vCPU-minutes."]}}